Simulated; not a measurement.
{"formula": "MgMnGeO4", "space_group": "Imma", "property": "magnetocrystalline anisotropy and orbital moments", "method": {"name": "r²SCAN with spin–orbit coupling, in the projected form, by second variation, without the spins' canting", "program": "dft", "known_error": "On insulators with first-row d³ or high-spin d⁵ ions in our tests, it missed the measured anisotropy by up to 0.35 meV per magnetic atom. On eight of those in the DFT code, second variation missed by up to 0.13 meV, which was half of that crystal's measured value, and gave the wrong sign for one with a tiny anisotropy. r²SCAN has no unique form for spins that can tilt. On 60 random magnets with small cells, in the DFT code but with older PAW data and coarser k-meshes, the spin–orbit part in its multicollinear form, which we trust less, differed from the projected form's by a median of 21%, and had the other sign for 6."}, "notes": ["Spin–orbit coupling is added to the collinear state by second variation. In r²SCAN the spin moments within atomic spheres are Mn ±4.13 μB. This calculation leaves out the U, so its moments and gap differ from the ground state's. Without spin–orbit coupling, and on a rough k-mesh, the gap is about 0.3 eV.", "The anisotropy is for 0 K, and includes the dipolar energy. We haven't tested the orbital moments against measurements.", "The remaining notes are on the crystal's structure and ground state.", "In our tests on oxides of divalent Mn or Ni, the gap in r²SCAN with a U was mostly too narrow, by up to 1.8 eV.", "r²SCAN+U can choose the wrong magnetic order, or give one to a crystal that really has none."], "caution": "Some of these results are doubtful; see the notes after them.", "structure": {"cell": {"a": 5.942, "b": 5.936, "c": 8.698}, "sites": [["Mg", "4e", 0, 0.25, 0.642], ["Mn", "4c", 0.25, 0.25, 0.25], ["Ge", "4a", 0, 0, 0], ["O", "8h", 0, 0.0019, 0.2122], ["O", "8i", 0.2214, 0.25, -0.0016]], "relaxed_in": "r²SCAN+U (U = 1.7 eV on Mn)", "starting_structure": "a guess, made by putting other elements into a known structure and scaling its cell"}, "values": {"anisotropy_constant_MJ_per_m3": 0.068, "anisotropy_energy_meV_per_magnetic_atom": 0.032, "easy_axis": "c", "hard_axis": "a", "direction_is_clear_of_the_known_error": false, "orbital_moments_μB": {"spins along c": {"Mn": 0.002}, "spins along b": {"Mn": 0.001}}}, "ground_state": {"method": "r²SCAN+U", "program": "dft", "energy_above_hull_meV_per_atom": 95, "magnetic_order": "antiferromagnetic"}, "notes_on_the_results": {"notes": ["In the calculated order, spins are opposed in all of the Mn–Mn pairs at 2.97 Å. The real crystal's pattern can be another.", "The easiest direction comes out as c. Spins along b cost 0.0324 meV per magnetic atom more, and along a, the hardest, 0.1787. The barrier between the first two is K = 0.068 MJ/m³. K is less than semilocal functionals usually miss by in an insulator, so which direction is easier isn't settled.", "In meV per magnetic atom, the energy along b less that along c is made of +0.0280 from spin–orbit coupling in second variation and +0.0044 from the dipolar fields between the atoms (without a sample's shape). Half the change in each element's spin–orbit energy is Mg −0.0002, Mn +0.0060, Ge +0.0097, O +0.0115. That splits what two elements cause together equally between them, and would add up to the first part if second order were exact.", "Orbital moments are means over a site's atoms, projected on orthogonalised (Löwdin) atomic orbitals, in second variation, and positive where parallel to the atom's spin.", "The dipolar part is summed over the spin density of the run without spin–orbit coupling. It leaves out each atom's field on itself, taking an atom to be all the points that lie nearest to it. With touching spheres as the atoms, it would be +0.0091 meV per magnetic atom, in place of +0.0044.", "In its projected form, r²SCAN sees the spin density only along the direction that is being tested, so a tilt of the spins away from that direction has no exchange field. Symmetry lets the spins cant when they lie along some of these directions. The projected form leaves out the energy of that canting, which can exceed the whole anisotropy, and reverse its sign. Second variation in the multicollinear form, which includes canting but can also give an ion a false anisotropy, above all one of spin ½, would make the whole energy along b less that along c +0.040 meV per magnetic atom, in place of +0.032.", "The finest k-mesh has 600 points, with a smearing of 0.05 eV. The directions are compared by their free energies at that smearing. The PAW data and the cutoff, of 594 eV, are the defaults of the DFT code.", "The remaining notes are on the crystal's structure and ground state.", "Another structure of this formula, one from the Materials Project in space group Pnma, lies 91 meV per atom below the crystal."]}, "run_times": {"this_property": ["r²SCAN single point (28 atoms, 75 k-points, spin-polarised): 36 s on 4 vCPUs (Intel Xeon).", "NumPy and SciPy, dipolar sum over the spin density: 21 s on 4 vCPUs (Intel Xeon).", "r²SCAN single point with force-theorem magnetic anisotropy, continued from the converged state, 2 runs (28 atoms, 75 k-points, 600-point k-mesh for the non-self-consistent bands, spin-polarised): 9.9 to 11 min each on 4 vCPUs (Intel Xeon).", "Together these used 89 vCPU-minutes."]}}